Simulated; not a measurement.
{"formula": "Ba2MnUO6", "space_group": "Fm-3m", "property": "Bader charges", "method": {"name": "r²SCAN+U (U = 1.7 eV on Mn and 1 eV on uranium), with Bader's analysis of the density", "program": "our DFT code", "known_error": "In our tests on over 100 crystals, our DFT code's and VASP's mean charges of an element differed by 0.01 e in the median, and by about 0.3 e at most, in perchlorates, where our DFT code's match a calculation with all the electrons."}, "notes": ["A Bader charge is not an oxidation state: in a salt it's usually smaller, and in an alloy it also counts how the atoms share the space.", "Our own script averages the atoms' charges, and gives any maximum of the density on a bond between two like atoms of a non-metal or metalloid to those atoms.", "The values leave out spin–orbit coupling.", "The remaining notes are on the crystal's structure and ground state.", "In our tests on oxides of divalent Mn or Ni, the gap in r²SCAN with a U was mostly too narrow, by up to 1.8 eV.", "r²SCAN+U can choose the wrong magnetic order, or give one to a crystal that really has none."], "structure": {"cell": {"a": 8.484}, "sites": [["Ba", "8c", 0.25, 0.25, 0.25], ["Mn", "4a", 0, 0, 0], ["U", "4b", 0.5, 0.5, 0.5], ["O", "24e", 0.2542, 0, 0]], "relaxed_in": "r²SCAN+U (U = 1.7 eV on Mn and 1 eV on uranium)", "starting_structure": "a calculated one from the Materials Project"}, "values": {"mean_charges_e": {"Ba": 1.6, "Mn": 1.58, "U": 2.89, "O": -1.28}, "mean_basin_volumes_Å3": {"Ba": 23.2, "Mn": 9.4, "U": 13.6, "O": 13.9}}, "ground_state": {"method": "r²SCAN+U", "program": "our DFT code", "energy_above_hull_meV_per_atom": 0, "magnetic_order": "ferromagnetic"}, "run_times": {"this_property": ["Our DFT code, r²SCAN+U single point with Bader charges (10 atoms, 432 k-points, spin-polarised): 27 s on 4 vCPUs (AMD EPYC)."]}}